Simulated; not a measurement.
{"formula": "RbV(HPO3)2", "space_group": "Cmc2_1", "property": "band gap and magnetic moments under pressure", "method": {"name": "r²SCAN+U (U = 1 eV on V), from cells of slightly less and more volume with the shape and atoms relaxed, at 0 K", "program": "dft", "known_error": "In our tests of r²SCAN on nine mostly stiff crystals without moments, the gap's dE/d ln V was on average 1.0 eV from the measured one and its dE/dP 7 meV per GPa, though a soft crystal's error per GPa can be many times that, and those tests say nothing of a magnet's slopes."}, "notes": ["The remaining notes are on the crystal's structure and ground state.", "In our tests on oxides, the gap in r²SCAN with a U missed measured ones by 0.5 eV on average, and was about as often too wide as too narrow.", "r²SCAN+U can choose the wrong magnetic order, or give one to a crystal that really has none.", "With a U, an order of the d orbitals can distort a crystal far more than it really does."], "caution": "Some of these results are doubtful; see the notes after them.", "values": {"gap_slope_with_pressure_meV_per_GPa": -8.3, "gap_slope_with_log_volume_eV": 0.31, "least_direct_gap_slope_with_log_volume_eV": 0.36, "log_moment_slope_with_log_volume": 0.03, "hydrostatic_bulk_modulus_GPa": 37.1}, "structure": {"cell": {"a": 5.333, "b": 9.34, "c": 12.702}, "sites": [["Rb", "4a", 0, 0.1642, 0], ["V", "4a", 0, 0.1682, 0.2944], ["H", "4a", 0, 0.1671, 0.5598], ["H", "4a", 0, 0.498, 0.7391], ["P", "4a", 0, 0.1661, 0.6702], ["P", "4a", 0, 0.4977, 0.8486], ["O", "4a", 0, 0.0095, 0.7011], ["O", "4a", 0, 0.3476, 0.3879], ["O", "8b", 0.2354, 0.4177, 0.8868], ["O", "8b", 0.2377, 0.2461, 0.7015]], "relaxed_in": "r²SCAN+U (U = 1 eV on V)", "starting_structure": "a calculated one from the Materials Cloud three-dimensional crystals database, as copied in the data set Massive Atomic Diversity"}, "ground_state": {"method": "r²SCAN+U", "program": "dft", "energy_above_hull_meV_per_atom": 0, "band_gap_eV": 1.28, "magnetic_order": "ferromagnetic", "kind_of_order_is_decided_in_this_method": false}, "notes_on_the_results": {"notes": ["With 2% less and more volume (steps of 0.02 in ln V), and the shape and atoms relaxed, in the same magnetic order, the pressure changes by +0.79 and −0.69 GPa, which is a bulk modulus of 37.1 GPa. Each 1% of volume changes a by 0.08%, b by 0.08% and c by 0.84%.", "The r²SCAN+U gap changes by −7 meV when squeezed and by +6 meV when stretched, so dE/d ln V is 0.31 eV and dE/dP is −8.3 meV per GPa.", "The least direct gap changes by −8 meV when squeezed and by +7 meV when stretched, so its dE/d ln V is 0.36 eV and its dE/dP is −9.7 meV per GPa.", "The integral of the spin density's size, which is 0.18 μB per atom, changes by −0.07% when squeezed and by +0.07% when stretched, so d ln m/d ln V is 0.03. The net moment doesn't change.", "A slope of under 1 eV in the volume is within the method's error, so even its sign is unsure.", "The remaining notes are on the crystal's structure and ground state.", "The crystal's relaxation began in space group P6_3mc with 24 atoms in the primitive cell, and didn't keep that symmetry.", "The magnetic order is undecided, since the lowest states are too close to rank with confidence.", "The gap depends on the order: in r²SCAN+U and on the same k-points, another state, with opposed spins and no net moment, has a gap that is 0.32 eV wider."]}, "run_times": {"this_property": ["r²SCAN+U relaxation in a fixed cell, 6 runs (24 atoms, 147 k-points, spin-polarised): from 32 s (1 step) to 2.0 min (7 steps) on 16 vCPUs (AMD EPYC), summing to 8.5 min.", "r²SCAN+U single point with band energies, 3 runs (24 atoms, 147 k-points, bands at 28 k-points, spin-polarised): 30 to 38 s each on 16 vCPUs (AMD EPYC), summing to 1.7 min.", "Together these used 2.7 vCPU-hours."]}}